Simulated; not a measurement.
{"material": "amorphous SiO₂/largely crystalline HfO₂ with an oxide layer of 50% Dy and 50% Gd, at 3.6×10¹⁴ cations/cm²", "family": "thinner and thicker dipole layers between amorphous silica and largely crystalline hafnia", "design": {"dopant": "Dy", "codopant": "Gd", "share": 50, "cations": 4}, "added_cations_1e14_per_cm2": {"Dy": 1.81, "Gd": 1.81}, "method": "Learned potentials made this structure. NEP89 quenched the two films, and PET-MAD relaxed them, and then, with every mass set to 25 u, melted the middle of the stack at 5000 K, held it at 3200 K for 4.5 ps, cooled it to 1400 K in 9 ps and then to 100 K, and relaxed it. r²SCAN in VASP at 420 eV (PAW, Γ point, dipole correction) then relaxed it for up to 12 steps, towards 0.12 eV/Å. Atoms tagged 0 stayed where the potentials put them, and those tagged 2 moved as one body. A threshold shift is the vacuum step of a blank, which is the same stack with a layer of HfO₂, less this stack's. The learned potential is poor for open 4f shells, so it melted Y in place of Dy, and only the DFT relaxation tells the two apart. There Dy is trivalent, with its 4f electrons held in the core, so their levels are left out of the gap. The learned potential is poor for open 4f shells, so it melted Y in place of Gd, and only the DFT relaxation tells the two apart. There Gd is trivalent, with its 4f electrons held in the core, so their levels are left out of the gap. Our DFT code has no PAW file of Eu, Gd or Yb with 4f in the core, so VASP calculated these cells. The undoped ones are our DFT code's. The blank's layer has as many cations as this one. What HSE06 adds to the blank is taken from a blank with eight. No cell was tested for whether bonds still join the silica to the hafnia.", "check_against_measurements": "At this dose the method failed its check. With La, Al and Y, mean shifts from the blank were 0.165 V off, where predicting no shift gives 0.166, though the three came out in the measured order. From the stack with no layer, which wasn't the check's zero, they were 0.05 V off. The measured values were interpolated or scaled from other doses, and the other elements and quantities are unchecked at this one. Measured with Dy alone, in other stacks: about −0.25 V from a 1 nm cap, of which an unknown share reached the interface (Van Elshocht et al., Journal of Vacuum Science and Technology B 27, 209, 2009). Measured with Gd alone, in other stacks: about −0.35 V from a cap of unknown dose, though +0.11 V without the gate's silicon overlayer (Caraveo-Frescas et al., Applied Physics Letters, 2012).", "limits": "There is no silicon channel, gate metal or fixed charge, and the layer was put at the interface by hand. The potentials have no explicit long-range electrostatics. PET-MAD's energies favour large dipoles more than r²SCAN's do, so it probably exaggerates differences between layers. The slab's free faces can set its gap. The melt's height is fixed by an assumed volume for each oxide, which the added thickness mostly repeats.", "note": "This is one small glass. Its step scatters from glass to glass by 0.6 to 1.2 V, depending on the layer, so only the mean of many is a prediction. A state's shares are of its weight inside VASP's PAW spheres, and another division would give other shares.", "caution": "Some of these results are doubtful; see the notes after them.", "zero_of_the_shifts": "The blank only adds HfO₂ to HfO₂, which should shift nothing, yet its vacuum step lies 0.21 ± 0.05 V from that of the stack with no layer, for an unknown cause. So the zero of these shifts is unsure by about that much, and those from the blank were mostly more negative than the measured ones.", "threshold_shift_of_all_cells_V": {"mean": -0.305, "standard_error": 0.072, "cells": 127, "mean_from_the_stack_with_no_layer": -0.09}, "r2SCAN": {"vacuum_step_hafnia_less_silica_eV": -0.651, "slab_gap_eV": 3.93, "highest_filled_state_shares": {"O": 0.94, "Si": 0.0, "Hf": 0.04, "Gd": 0.01, "Dy": 0.0}, "lowest_empty_state_shares": {"O": 0.13, "Si": 0.0, "Hf": 0.86, "Gd": 0.0, "Dy": 0.0}, "threshold_shift_V": -0.521, "largest_force_left_eV_per_angstrom": 0.069, "dopants": {"Dy": {"effective_coordination_number": 4.81, "oxygen_bond_angstrom": 2.223, "share_of_its_oxygens_on_Si": 0.0, "share_of_its_oxygens_on_Hf": 1.0}, "Gd": {"effective_coordination_number": 4.86, "oxygen_bond_angstrom": 2.251, "share_of_its_oxygens_on_Si": 0.67, "share_of_its_oxygens_on_Hf": 0.56}}, "Si_O_Si_bridges": 42, "oxygens_on_one_Si": 11, "O_O_bonds": 0}, "structure_from_the_learned_potentials": {"cell_angstrom": [10.5, 10.5, 28.0], "elements": "O Si O Si O O O Si O O Si Si O O Si Si O Si O Si O O O O O O Si O O Si Si O Si O O O O O O O O O Si O Si Si Si Si O O O O O O O O Si Si O O O O Si Si O O Si O O O O Si O O Hf O Hf O O O O O O O Hf Hf O Hf O O O O O O O O O O O Hf O Hf O O O Hf Hf O Hf O Hf O O O O Hf O O O O O Hf Hf Hf O Hf O Hf O O O O O Hf Hf O Hf Hf Hf O Hf O Hf O O O O Gd Gd Dy O Dy O O", "tags": "1001101011100111000101100011100111001000000110010111100010001011001111101211211111111112221221112222222121112221222121212221111122212112222111221111111111", "positions_angstrom": [[3.263, 0.316, 12.005], [8.084, 5.656, 6.598], [2.458, 1.23, 7.794], [0.496, 2.498, 14.249], [4.142, 6.02, 9.884], [4.621, 7.228, 5.503], [4.107, 4.038, 11.789], [8.967, 0.831, 7.182], [2.41, 6.206, 13.304], [5.721, 8.113, 10.39], [4.934, 5.151, 11.001], [7.81, 8.662, 6.799], [7.625, 8.585, 8.432], [8.644, 6.456, 10.86], [1.635, 7.276, 12.368], [6.604, 9.161, 9.546], [8.011, 5.58, 8.226], [2.859, 3.557, 5.765], [8.404, 7.239, 6.271], [9.026, 6.771, 12.418], [5.014, 1.647, 7.24], [0.142, 6.495, 12.589], [9.962, 1.85, 13.141], [6.356, 9.006, 6.167], [0.539, 3.223, 7.962], [4.599, 8.04, 7.966], [7.357, 3.379, 10.365], [7.76, 2.649, 11.741], [1.592, 8.797, 12.944], [5.016, 5.669, 5.917], [3.93, 6.607, 8.392], [7.588, 9.806, 10.688], [1.249, 7.36, 9.245], [5.325, 6.237, 12.198], [9.648, 1.973, 6.233], [4.716, 5.544, 7.494], [2.458, 3.057, 9.805], [10.43, 6.488, 8.95], [6.643, 5.344, 5.833], [5.637, 10.237, 8.756], [2.336, 6.854, 8.15], [2.965, 3.714, 7.376], [6.07, 1.26, 8.387], [8.818, 4.038, 9.9], [7.703, 9.462, 12.274], [10.417, 3.417, 6.443], [4.815, 8.59, 6.437], [3.063, 9.604, 12.989], [9.85, 0.458, 8.476], [1.023, 0.836, 10.537], [7.833, 0.352, 13.031], [2.338, 4.841, 15.605], [1.782, 7.207, 10.756], [3.967, 4.629, 5.17], [7.546, 1.38, 7.74], [0.984, 8.976, 9.042], [5.331, 7.835, 11.947], [3.644, 0.997, 6.652], [3.87, 9.921, 6.222], [9.304, 4.615, 6.213], [6.373, 4.648, 10.482], [1.226, 3.705, 5.461], [9.043, 5.643, 9.482], [8.352, 1.89, 13.019], [8.76, 9.914, 6.394], [3.258, 1.998, 5.405], [0.583, 10.483, 9.354], [1.219, 1.274, 15.076], [6.347, 2.3, 9.612], [8.89, 8.4, 12.652], [1.542, 3.396, 13.358], [2.073, 2.758, 8.328], [9.793, 1.679, 16.88], [3.184, 9.227, 21.008], [7.656, 4.681, 15.246], [10.366, 6.791, 15.365], [1.432, 8.113, 21.294], [1.416, 8.018, 19.182], [2.035, 9.047, 16.593], [6.042, 4.977, 18.445], [1.122, 0.535, 18.308], [5.811, 0.735, 16.102], [4.878, 2.414, 19.15], [7.934, 6.073, 16.718], [3.042, 1.485, 18.682], [3.053, 8.267, 18.08], [7.524, 1.059, 18.092], [10.182, 0.2, 22.397], [8.431, 4.297, 22.823], [4.93, 4.297, 22.83], [10.175, 3.747, 14.993], [8.434, 1.491, 22.772], [1.434, 9.551, 22.821], [3.864, 10.295, 18.066], [5.855, 5.025, 14.885], [3.32, 6.334, 17.697], [10.181, 9.227, 21.008], [8.431, 9.549, 22.823], [4.932, 6.74, 22.773], [3.183, 5.447, 22.399], [10.179, 1.45, 20.812], [3.184, 0.196, 22.4], [1.429, 6.741, 22.766], [4.109, 2.451, 14.112], [1.428, 1.493, 22.769], [10.231, 2.053, 18.712], [10.257, 7.078, 18.541], [1.502, 2.997, 19.081], [6.682, 0.198, 22.399], [3.184, 3.977, 21.008], [8.43, 2.862, 21.297], [8.602, 3.151, 19.242], [6.678, 3.978, 21.009], [3.184, 1.45, 20.817], [4.932, 9.548, 22.826], [0.765, 5.405, 14.475], [6.677, 6.701, 20.817], [6.776, 8.416, 17.063], [6.68, 9.229, 21.007], [3.188, 2.537, 16.999], [10.182, 6.699, 20.813], [8.431, 8.113, 21.297], [6.68, 5.446, 22.401], [0.439, 10.288, 16.48], [8.393, 7.526, 19.206], [7.824, 1.282, 16.094], [7.331, 3.253, 16.686], [2.357, 4.665, 17.541], [1.435, 4.299, 22.823], [3.183, 6.7, 20.815], [4.935, 1.491, 22.775], [0.579, 5.372, 17.925], [8.433, 6.738, 22.767], [3.937, 1.171, 15.465], [6.675, 6.831, 18.392], [10.183, 3.975, 21.008], [4.932, 8.11, 21.298], [1.434, 2.861, 21.295], [10.183, 5.447, 22.396], [5.057, 8.087, 19.07], [6.705, 3.144, 18.553], [3.545, 10.002, 14.47], [4.931, 2.86, 21.3], [6.68, 1.452, 20.815], [9.013, 10.203, 15.51], [6.405, 8.657, 12.839], [3.883, 8.322, 12.357], [2.596, 2.269, 11.726], [4.0, 4.625, 13.968], [8.548, 8.005, 15.674], [7.765, 2.563, 14.367], [6.036, 10.049, 18.222], [9.965, 8.614, 17.303], [8.335, 5.948, 13.613]]}, "structure_after_r2SCAN": {"cell_angstrom": [10.5, 10.5, 28.0], "elements": "O Si O Si O O O Si O O Si Si O O Si Si O Si O Si O O O O O O Si O O Si Si O Si O O O O O O O O O Si O Si Si Si Si O O O O O O O O Si Si O O O O Si Si O O Si O O O O Si O O Hf O Hf O O O O O O O Hf Hf O Hf O O O O O O O O O O O Hf O Hf O O O Hf Hf O Hf O Hf O O O O Hf O O O O O Hf Hf Hf O Hf O Hf O O O O O Hf Hf O Hf Hf Hf O Hf O Hf O O O O Gd Gd Dy O Dy O O", "tags": "1001101011100111000101100011100111001000000110010111100010001011001111101211211111111112221221112222222121112221222121212221111122212112222111221111111111", "positions_angstrom": [[3.28, 0.364, 11.905], [8.084, 5.656, 6.598], [2.458, 1.23, 7.794], [0.363, 2.668, 14.315], [4.132, 6.041, 9.886], [4.621, 7.228, 5.503], [4.034, 4.118, 11.831], [8.967, 0.831, 7.182], [2.332, 6.325, 13.347], [5.712, 8.137, 10.4], [4.9, 5.193, 11.032], [7.81, 8.662, 6.799], [7.625, 8.585, 8.432], [8.604, 6.533, 10.837], [1.581, 7.344, 12.344], [6.605, 9.17, 9.548], [8.011, 5.58, 8.226], [2.859, 3.557, 5.765], [8.404, 7.239, 6.271], [8.969, 6.838, 12.405], [5.014, 1.647, 7.24], [0.085, 6.576, 12.556], [9.865, 1.971, 13.211], [6.356, 9.006, 6.167], [0.539, 3.223, 7.962], [4.599, 8.04, 7.966], [7.323, 3.413, 10.371], [7.699, 2.693, 11.751], [1.529, 8.895, 12.821], [5.016, 5.669, 5.917], [3.93, 6.607, 8.392], [7.574, 9.845, 10.682], [1.25, 7.361, 9.241], [5.295, 6.295, 12.21], [9.648, 1.973, 6.233], [4.716, 5.544, 7.494], [2.437, 3.027, 9.815], [10.43, 6.488, 8.95], [6.643, 5.344, 5.833], [5.637, 10.237, 8.756], [2.336, 6.854, 8.15], [2.965, 3.714, 7.376], [6.07, 1.26, 8.387], [8.792, 4.084, 9.936], [7.66, 9.537, 12.278], [10.417, 3.417, 6.443], [4.815, 8.59, 6.437], [3.006, 9.683, 12.914], [9.85, 0.458, 8.476], [0.912, 0.805, 10.621], [7.778, 0.423, 13.035], [2.192, 5.005, 15.652], [1.786, 7.197, 10.746], [3.967, 4.629, 5.17], [7.546, 1.38, 7.74], [0.984, 8.976, 9.042], [5.296, 7.89, 11.957], [3.644, 0.997, 6.652], [3.87, 9.921, 6.222], [9.304, 4.615, 6.213], [6.326, 4.668, 10.502], [1.226, 3.705, 5.461], [9.028, 5.677, 9.493], [8.259, 1.972, 13.056], [8.76, 9.914, 6.394], [3.258, 1.998, 5.405], [0.527, 10.459, 9.413], [1.1, 1.461, 15.164], [6.343, 2.324, 9.592], [8.834, 8.465, 12.657], [1.387, 3.57, 13.407], [2.073, 2.758, 8.328], [9.593, 1.819, 16.938], [3.039, 9.467, 20.985], [7.626, 4.83, 15.3], [10.246, 6.961, 15.299], [1.287, 8.353, 21.27], [1.244, 8.236, 19.17], [1.887, 9.308, 16.631], [5.963, 5.167, 18.414], [0.979, 0.781, 18.348], [5.631, 0.866, 16.059], [4.703, 2.688, 19.146], [7.884, 6.25, 16.743], [2.916, 1.708, 18.678], [2.887, 8.475, 18.098], [7.27, 1.259, 18.087], [10.038, 0.44, 22.373], [8.286, 4.538, 22.799], [4.785, 4.537, 22.806], [10.023, 3.917, 15.048], [8.289, 1.732, 22.748], [1.289, 9.792, 22.797], [3.702, 10.511, 18.055], [5.823, 5.154, 14.923], [3.151, 6.561, 17.684], [10.036, 9.467, 20.984], [8.286, 9.789, 22.799], [4.787, 6.98, 22.749], [3.038, 5.687, 22.375], [10.034, 1.69, 20.788], [3.039, 0.436, 22.376], [1.284, 6.981, 22.742], [3.885, 2.518, 14.102], [1.283, 1.733, 22.745], [10.122, 2.296, 18.719], [10.095, 7.266, 18.556], [1.395, 3.244, 19.062], [6.537, 0.438, 22.375], [3.04, 4.218, 20.984], [8.285, 3.102, 21.273], [8.454, 3.322, 19.232], [6.533, 4.218, 20.986], [3.039, 1.69, 20.793], [4.788, 9.788, 22.802], [0.663, 5.549, 14.475], [6.532, 6.941, 20.793], [6.618, 8.544, 17.008], [6.535, 9.469, 20.983], [3.063, 2.701, 16.978], [10.037, 6.94, 20.789], [8.286, 8.353, 21.273], [6.536, 5.686, 22.377], [0.26, 10.49, 16.547], [8.24, 7.769, 19.189], [7.639, 1.445, 16.105], [7.227, 3.41, 16.694], [2.22, 4.872, 17.576], [1.29, 4.539, 22.799], [3.038, 6.941, 20.791], [4.79, 1.731, 22.751], [0.447, 5.573, 17.951], [8.288, 6.978, 22.743], [3.722, 1.259, 15.473], [6.542, 7.023, 18.388], [10.038, 4.216, 20.984], [4.787, 8.35, 21.274], [1.289, 3.102, 21.272], [10.038, 5.687, 22.372], [4.906, 8.28, 19.052], [6.561, 3.311, 18.553], [3.375, 10.128, 14.415], [4.786, 3.1, 21.276], [6.536, 1.692, 20.791], [8.854, 10.384, 15.539], [6.36, 8.736, 12.842], [3.851, 8.376, 12.376], [2.512, 2.338, 11.807], [3.925, 4.732, 14.034], [8.438, 8.177, 15.662], [7.636, 2.668, 14.376], [5.856, 10.19, 18.139], [9.826, 8.775, 17.288], [8.272, 5.992, 13.576]]}, "notes_on_the_results": {"known_limit": "Where our DFT code holds a lanthanide's 4f shell in the core, it uses pslibrary's PAW files with an added f projector. That projector was set by agreement with VASP, so a repeat in VASP isn't wholly independent. "}, "run_times": ["melt and quench of 2 cells with the learned potential PET-MAD, 64 runs (154 atoms): 1,922 to 4,210 s each on 4 vCPUs (AMD EPYC, Intel Xeon).", "r²SCAN relaxation in VASP, 128 runs (154 atoms): 624 to 10,352 s each on 16 vCPUs (AMD EPYC, Intel Xeon).", "HSE06 single point in VASP, 4 runs (154 atoms): 999 to 1,909 s each on 16 vCPUs (AMD EPYC, Intel Xeon)."]}